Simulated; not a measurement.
{"formula": "Li2BaMg2Si2", "space_group": "R-3m", "property": "electric field gradients and quadrupole couplings", "method": {"name": "r²SCAN", "program": "dft", "known_error": "In our tests on 74 crystals, 83 quadrupole couplings of various elements lay typically 10% from the measured ones, and within 25% four times in five, though small ones can be far off."}, "notes": ["The gradients are for atoms at rest. Vzz is the tensor's principal value of largest size. A coupling is the size of eQVzz/h, for the isotope's tabulated quadrupole moment Q (Stone, IAEA, INDC(NDS)-0833, 2021)."], "caution": "Some of these results are doubtful; see the notes after them.", "values": {"sites": {"Li": {"Vzz_1e21_V_per_m2": 0.27, "asymmetry": 0.0, "isotope": "7Li", "quadrupole_coupling_size_MHz": 0.262, "highest_NQR_line_MHz": 0.131}, "Ba": {"Vzz_1e21_V_per_m2": -6.44, "asymmetry": 0.0, "isotope": "137Ba", "quadrupole_coupling_size_MHz": 36.7, "highest_NQR_line_MHz": 18.4}, "Mg": {"Vzz_1e21_V_per_m2": -0.41, "asymmetry": 0.0, "Vzz_axis": "along c (towards a neighbouring Si)", "isotope": "25Mg", "quadrupole_coupling_size_MHz": 1.96, "highest_NQR_line_MHz": 0.589}, "Si": {"Vzz_1e21_V_per_m2": 0.93, "asymmetry": 0.0}}}, "structure": {"cell": {"a": 4.567, "c": 26.178}, "sites": [["Li", "6c", 0, 0, 0.4303], ["Ba", "3a", 0, 0, 0], ["Mg", "6c", 0, 0, 0.1357], ["Si", "6c", 0, 0, 0.2413]], "relaxed_in": "r²SCAN", "starting_structure": "a measured one from the Crystallography Open Database"}, "ground_state": {"method": "r²SCAN", "program": "dft", "energy_above_hull_meV_per_atom": 0, "magnetic_order": "none"}, "notes_on_the_results": {"notes": ["At Li, Ba and Si, a coarser mesh of k-points may change the gradient by up to a quarter, or by 0.04 × 10²¹ V/m² where it is small.", "The remaining notes are on the crystal's structure and ground state.", "The ground state's bands, in r²SCAN, touch or overlap only slightly, and that functional can close a real gap."]}, "run_times": {"this_property": ["r²SCAN single point with electric field gradients (7 atoms, 2,916 k-points): 7 s on 16 vCPUs (AMD EPYC).", "r²SCAN single point with electric field gradients (7 atoms, 1,372 k-points): 12 s on 4 vCPUs (AMD EPYC).", "Together these used 2.7 vCPU-minutes."]}}